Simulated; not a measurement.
{"formula": "Tl2Cu3PdF12", "space_group": "C2", "property": "band gap", "method": {"name": "HSE06, without phonons or spin–orbit coupling, but for the values that name the coupling", "program": "dft", "known_error": "In our tests on 44 magnetic insulators of 3d metals, HSE06 missed the measured gap, mostly an edge of absorption, by 0.7 eV on average, and was usually too wide."}, "notes": ["Whether the gap is direct is judged in the zone of the magnetic cell, which is twice as large as the crystal's primitive cell and folds its bands.", "Excitations within a partly filled d shell can absorb light far below this gap.", "That is with the moments along c, and is only an estimate, since a magnet's band edges may be other states in the two methods.", "The remaining notes are on the crystal's structure and ground state.", "The crystal's structure is within 0.1 Å of space group C2/m.", "r²SCAN can choose the wrong magnetic order, or give one to a crystal that really has none."], "caution": "The crystal's structure or ground state is in some doubt; see the notes after the results.", "structure": {"cell": {"a": 12.134, "b": 7.099, "c": 7.702, "beta": 122.04}, "sites": [["Tl", "4c", 0.1439, 0, 0.3113], ["Cu", "2a", 0, 0.5011, 0], ["Cu", "4c", 0.2496, 0.2526, 0.0004], ["Pd", "2b", 0, 0.5018, 0.5], ["F", "4c", 0.0717, 0.5019, 0.3279], ["F", "4c", 0.1228, 0.6949, 0.0625], ["F", "4c", 0.1236, 0.3054, 0.0689], ["F", "4c", 0.1271, 0.3114, 0.6657], ["F", "4c", 0.1268, 0.6923, 0.665], ["F", "4c", 0.1849, 0.002, 0.9557]], "relaxed_in": "r²SCAN", "starting_structure": "a calculated one from the Alexandria database"}, "values": {"band_gap_eV": 3.14, "gap_type": "direct", "least_direct_gap_eV": 3.14, "band_gap_with_spin_orbit_eV": 3.12, "sizes_of_the_largest_moments_within_atomic_spheres_μB": {"Cu": 0.83}}, "ground_state": {"method": "r²SCAN", "program": "dft", "energy_above_hull_meV_per_atom": 22, "band_gap_eV": 1.16, "band_gap_with_spin_orbit_eV": 1.15, "magnetic_order": "antiferromagnetic", "kind_of_order_is_decided_in_this_method": false}, "notes_on_the_results": {"notes": ["The gap with spin–orbit coupling is HSE06's, less the 0.02 eV that the coupling takes from the gap in r²SCAN on this structure.", "The remaining notes are on the crystal's structure and ground state.", "The crystal's relaxation began in space group R-3m with 18 atoms in the primitive cell, and didn't keep that symmetry.", "The magnetic order is undecided, since the lowest states are too close to rank with confidence."]}, "run_times": {"this_property": ["HSE06 single point with band energies (36 atoms, 18 k-points, bands at 6 k-points, spin-polarised): 2.8 min on 32 vCPUs (Intel Xeon)."]}}